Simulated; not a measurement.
{"material": "amorphous SiO₂/largely crystalline HfO₂ with an oxide layer of 75% Lu and 25% Nb", "family": "dipole layers between amorphous silica and largely crystalline hafnia", "design": {"dopant": "Lu", "codopant": "Nb", "share": 25}, "added_cations_1e14_per_cm2": {"Lu": 5.44, "Nb": 1.81}, "method": "Learned potentials made this structure. NEP89 quenched the two films, and PET-MAD relaxed them, and then, with every mass set to 25 u, melted the middle of the stack at 5000 K, held it at 3200 K for 4.5 ps, cooled it to 1400 K in 9 ps and then to 100 K, and relaxed it. r²SCAN at 500 eV (PAW, Γ point, dipole correction) then relaxed it for up to 12 steps, towards 0.12 eV/Å. Atoms tagged 0 stayed where the potentials put them, and those tagged 2 moved as one body. The undoped stacks' and crystalline oxides' values were calculated beforehand in the DFT code, with the same PAW files. A threshold shift is the vacuum step of a blank, which is the same stack with a layer of HfO₂, less this stack's.", "check_against_measurements": "This method missed its check: for six elements, differences between mean shifts were 0.32 V off, where 0.25 was allowed and predicting no change gives 0.44. That supports a large change's direction, and not its size. The other quantities are unchecked. No measured shift was compared for Lu. No measured shift was compared for Nb.", "limits": "There is no silicon channel, gate metal or fixed charge, and the layer was put at the interface by hand. The potentials have no explicit long-range electrostatics. PET-MAD's energies favour large dipoles more than r²SCAN's do, so it probably exaggerates differences between layers. The slab's free faces can set its gap. The melt's height is fixed by an assumed volume for each oxide, which the added thickness mostly repeats.", "note": "This is one small glass. Its step scatters from glass to glass by 0.6 to 1.2 V, depending on the layer, so only the mean of many is a prediction. A state's shares are as the DFT code divides it among the atoms, and another division would give other shares.", "zero_of_the_shifts": "The blank only adds HfO₂ to HfO₂, which should shift nothing, yet its vacuum step lies 0.26 ± 0.05 V from that of the stack with no layer, for an unknown cause. So the zero of these shifts is unsure by about that much, and those from the blank were mostly more negative than the measured ones. This layer's mean shift is negative from the blank and positive from the stack with no layer, so the calculation doesn't show which way it moves a threshold.", "threshold_shift_of_all_cells_V": {"mean": -0.088, "standard_error": 0.078, "cells": 126, "mean_from_the_stack_with_no_layer": 0.186}, "r2SCAN": {"vacuum_step_hafnia_less_silica_eV": -1.931, "slab_gap_eV": 3.493, "highest_filled_state_shares": {"Si": 0.04, "O": 0.91, "Hf": 0.0, "Nb": 0.0, "Lu": 0.04}, "lowest_empty_state_shares": {"Si": 0.0, "O": 0.33, "Hf": 0.04, "Nb": 0.62, "Lu": 0.01}, "threshold_shift_V": 0.451, "largest_force_left_eV_per_angstrom": 0.116, "dopants": {"Lu": {"effective_coordination_number": 5.06, "oxygen_bond_angstrom": 2.207, "share_of_its_oxygens_on_Si": 0.38, "share_of_its_oxygens_on_Hf": 0.67}, "Nb": {"effective_coordination_number": 4.91, "oxygen_bond_angstrom": 1.941, "share_of_its_oxygens_on_Si": 0.0, "share_of_its_oxygens_on_Hf": 0.91}}, "Si_O_Si_bridges": 44, "oxygens_on_one_Si": 8, "O_O_bonds": 0}, "structure_from_the_learned_potentials": {"cell_angstrom": [10.5, 10.5, 29.0], "elements": "Si O Si O O O O O O Si O O Si O O O Si O O O Si O O O Si O O O O O Si O Si Si Si Si Si Si O O O O O Si Si O O O Si O O Si O Si Si O O Si O Si O O O O Si O O O O O Si O O Hf O O O O O O O O Hf Hf O Hf O O Hf O O O O O O O O O Hf Hf Hf Hf Hf Hf Hf O Hf O O O O O Hf Hf Hf Hf O O O Hf O O O Hf O O O Hf O O O O O Hf Hf O O O O Hf O Hf O O O O Nb Lu O O Lu O O Lu O O O Lu O O Lu O O Lu O Nb", "tags": "0010100110000100011111110000010100001110001101101101011001100100011011102112212211121121212121122212121112211112112122112222112222121221121212211111111111111111111111", "positions_angstrom": [[4.132, 8.754, 5.813], [2.688, 8.373, 5.112], [9.87, 8.998, 12.567], [7.721, 10.191, 6.174], [6.898, 9.856, 10.532], [3.812, 10.216, 6.421], [1.936, 1.716, 5.932], [4.7, 1.72, 10.078], [3.542, 8.671, 11.862], [5.612, 3.394, 6.525], [0.353, 2.418, 8.022], [10.269, 0.332, 6.528], [8.254, 7.881, 8.349], [9.642, 2.908, 10.152], [8.756, 3.938, 7.784], [3.432, 5.638, 8.232], [9.342, 2.672, 8.615], [2.131, 0.222, 12.959], [10.341, 4.935, 11.572], [2.893, 3.52, 10.186], [2.532, 4.845, 13.849], [7.147, 2.338, 10.216], [2.859, 10.48, 18.312], [1.715, 5.914, 12.949], [0.407, 1.832, 6.483], [3.043, 1.366, 8.201], [9.001, 9.326, 8.332], [4.945, 4.82, 6.102], [0.233, 7.231, 5.433], [8.468, 3.234, 12.549], [9.237, 6.753, 5.871], [1.487, 6.453, 10.088], [8.638, 3.799, 6.157], [2.546, 6.866, 8.856], [3.883, 5.871, 6.676], [1.753, 7.31, 5.959], [0.802, 6.245, 11.609], [9.801, 3.386, 11.679], [3.697, 7.84, 9.503], [9.83, 2.774, 5.656], [2.514, 5.866, 5.781], [5.71, 3.415, 8.129], [10.086, 9.557, 14.083], [3.586, 9.85, 12.935], [7.04, 8.724, 5.955], [5.501, 2.916, 14.777], [10.411, 10.26, 11.615], [8.46, 1.379, 8.137], [5.803, 2.931, 9.684], [0.458, 2.313, 12.274], [4.424, 7.41, 6.701], [7.28, 8.394, 11.013], [5.634, 8.903, 5.151], [3.843, 4.406, 11.227], [1.073, 0.876, 11.82], [9.16, 6.843, 7.494], [8.917, 5.226, 5.444], [3.106, 1.939, 9.717], [8.003, 7.459, 9.873], [3.354, 1.25, 6.633], [6.888, 8.104, 7.477], [0.164, 7.666, 12.047], [7.098, 3.296, 5.86], [4.581, 2.198, 6.121], [8.854, 0.055, 7.287], [3.813, 6.024, 11.291], [7.265, 0.747, 13.851], [1.863, 7.658, 7.578], [8.218, 8.242, 16.11], [5.357, 4.107, 10.744], [4.304, 7.541, 10.979], [8.114, 7.74, 5.209], [9.176, 1.506, 23.834], [5.432, 0.959, 14.88], [5.286, 4.894, 20.046], [6.368, 1.503, 23.884], [9.177, 5.008, 23.832], [6.994, 5.211, 16.372], [1.438, 3.254, 22.073], [3.933, 8.504, 23.835], [5.229, 1.753, 19.543], [7.958, 4.999, 20.228], [9.396, 10.099, 19.744], [10.472, 10.252, 23.461], [10.484, 2.769, 17.99], [3.948, 3.425, 19.58], [3.928, 1.51, 23.83], [9.97, 5.255, 16.253], [7.805, 1.505, 22.362], [8.188, 5.849, 14.156], [3.969, 6.753, 21.876], [3.532, 1.273, 15.592], [9.183, 8.506, 23.835], [3.025, 7.032, 18.033], [5.47, 8.38, 16.461], [3.925, 5.008, 23.836], [6.366, 5.004, 23.886], [3.962, 3.261, 21.876], [4.037, 6.587, 19.754], [5.222, 6.754, 23.461], [6.876, 8.442, 17.784], [2.556, 5.006, 22.36], [6.647, 5.039, 18.496], [9.365, 6.63, 19.783], [1.811, 8.663, 18.381], [6.688, 3.255, 22.072], [10.474, 6.755, 23.457], [8.181, 6.638, 18.14], [3.51, 5.538, 14.972], [1.83, 8.657, 16.397], [4.942, 3.971, 17.787], [9.214, 3.253, 21.878], [0.02, 3.258, 16.017], [9.341, 3.327, 19.714], [7.804, 5.005, 22.361], [4.187, 10.472, 19.804], [9.216, 10.253, 21.877], [1.118, 5.005, 23.883], [5.757, 6.975, 18.765], [6.89, 1.268, 18.459], [1.117, 1.504, 23.888], [6.374, 8.506, 23.887], [6.691, 10.254, 22.069], [5.217, 3.255, 23.459], [3.116, 8.557, 20.15], [3.413, 3.968, 12.748], [6.692, 6.756, 22.075], [5.224, 10.253, 23.46], [1.441, 10.255, 22.073], [3.967, 10.251, 21.878], [10.418, 4.981, 19.619], [9.217, 6.756, 21.875], [7.707, 3.186, 18.405], [2.56, 8.506, 22.361], [2.554, 1.505, 22.362], [2.758, 1.601, 20.239], [2.778, 5.018, 20.194], [1.444, 6.756, 22.067], [0.176, 8.169, 19.473], [10.468, 3.253, 23.461], [6.626, 0.849, 16.485], [7.809, 8.505, 22.362], [1.124, 8.503, 23.884], [0.311, 1.228, 15.81], [8.103, 1.299, 20.164], [8.301, 8.613, 12.279], [1.378, 1.504, 18.734], [3.761, 3.397, 16.099], [1.721, 3.793, 14.851], [5.832, 9.869, 18.923], [6.689, 0.963, 11.726], [2.053, 1.041, 10.544], [8.756, 2.698, 15.419], [7.426, 3.827, 14.288], [8.272, 10.214, 18.057], [0.147, 1.606, 20.16], [5.879, 7.602, 11.334], [8.733, 0.324, 15.394], [0.434, 10.371, 18.326], [3.579, 9.198, 14.41], [3.672, 7.541, 15.915], [2.604, 2.851, 17.976], [4.81, 0.405, 12.838], [1.795, 10.412, 15.201], [8.17, 8.511, 20.213], [8.456, 6.332, 15.887]]}, "structure_after_r2SCAN": {"cell_angstrom": [10.5, 10.5, 29.0], "elements": "Si O Si O O O O O O Si O O Si O O O Si O O O Si O O O Si O O O O O Si O Si Si Si Si Si Si O O O O O Si Si O O O Si O O Si O Si Si O O Si O Si O O O O Si O O O O O Si O O Hf O O O O O O O O Hf Hf O Hf O O Hf O O O O O O O O O Hf Hf Hf Hf Hf Hf Hf O Hf O O O O O Hf Hf Hf Hf O O O Hf O O O Hf O O O Hf O O O O O Hf Hf O O O O Hf O Hf O O O O Nb Lu O O Lu O O Lu O O O Lu O O Lu O O Lu O Nb", "tags": "0010100110000100011111110000010100001110001101101101011001100100011011102112212211121121212121122212121112211112112122112222112222121221121212211111111111111111111111", "positions_angstrom": [[4.132, 8.754, 5.813], [2.688, 8.373, 5.112], [9.842, 9.051, 12.449], [7.721, 10.191, 6.174], [6.777, 9.78, 10.344], [3.812, 10.216, 6.421], [1.936, 1.716, 5.932], [4.726, 1.724, 10.06], [3.489, 8.609, 11.811], [5.612, 3.394, 6.525], [0.353, 2.418, 8.022], [10.269, 0.332, 6.528], [8.254, 7.881, 8.349], [9.671, 2.904, 10.142], [8.756, 3.938, 7.784], [3.432, 5.638, 8.232], [9.342, 2.672, 8.615], [2.112, 0.176, 12.854], [10.41, 4.933, 11.556], [2.916, 3.532, 10.086], [2.525, 4.884, 13.712], [7.18, 2.344, 10.181], [2.896, 10.46, 17.996], [1.738, 6.034, 12.9], [0.407, 1.832, 6.483], [3.043, 1.366, 8.201], [9.001, 9.326, 8.332], [4.945, 4.82, 6.102], [0.233, 7.231, 5.433], [8.513, 3.288, 12.512], [9.237, 6.753, 5.871], [1.483, 6.485, 10.066], [8.638, 3.799, 6.157], [2.546, 6.866, 8.856], [3.883, 5.871, 6.676], [1.753, 7.31, 5.959], [0.794, 6.289, 11.566], [9.841, 3.401, 11.652], [3.721, 7.847, 9.453], [9.83, 2.774, 5.656], [2.514, 5.866, 5.781], [5.71, 3.415, 8.129], [10.106, 9.603, 13.955], [3.58, 9.848, 12.801], [7.04, 8.724, 5.955], [5.501, 2.85, 14.549], [10.391, 10.291, 11.48], [8.46, 1.379, 8.137], [5.827, 2.936, 9.671], [0.474, 2.307, 12.256], [4.424, 7.41, 6.701], [7.238, 8.379, 10.935], [5.634, 8.903, 5.151], [3.849, 4.406, 11.133], [1.065, 0.884, 11.74], [9.16, 6.843, 7.494], [8.917, 5.226, 5.444], [3.136, 1.946, 9.69], [8.006, 7.416, 9.862], [3.354, 1.25, 6.633], [6.888, 8.104, 7.477], [0.089, 7.687, 11.966], [7.098, 3.296, 5.86], [4.581, 2.198, 6.121], [8.854, 0.055, 7.287], [3.81, 6.014, 11.213], [7.246, 0.663, 13.718], [1.863, 7.658, 7.578], [8.262, 8.313, 15.878], [5.381, 4.108, 10.728], [4.307, 7.524, 10.923], [8.114, 7.74, 5.209], [9.214, 1.51, 23.542], [5.4, 0.89, 14.69], [5.317, 4.88, 19.764], [6.405, 1.508, 23.592], [9.215, 5.012, 23.54], [7.033, 5.204, 16.11], [1.475, 3.259, 21.78], [3.97, 8.508, 23.543], [5.233, 1.751, 19.301], [7.988, 5.022, 19.944], [9.433, 10.117, 19.452], [10.509, 10.257, 23.169], [10.52, 2.842, 17.762], [3.971, 3.422, 19.298], [3.965, 1.515, 23.538], [9.982, 5.285, 15.963], [7.843, 1.51, 22.069], [8.143, 5.93, 13.921], [4.006, 6.758, 21.583], [3.513, 1.29, 15.378], [9.221, 8.511, 23.543], [3.095, 7.029, 17.769], [5.518, 8.369, 16.251], [3.962, 5.012, 23.544], [6.404, 5.008, 23.593], [4.0, 3.266, 21.583], [4.085, 6.578, 19.482], [5.259, 6.759, 23.169], [6.919, 8.46, 17.563], [2.594, 5.01, 22.067], [6.676, 5.039, 18.214], [9.389, 6.641, 19.495], [1.842, 8.644, 18.119], [6.725, 3.259, 21.78], [10.512, 6.759, 23.164], [8.221, 6.645, 17.839], [3.571, 5.515, 14.802], [1.824, 8.586, 16.145], [4.987, 3.948, 17.518], [9.251, 3.258, 21.586], [-0.006, 3.274, 15.789], [9.376, 3.352, 19.445], [7.842, 5.01, 22.069], [4.202, 10.464, 19.508], [9.254, 10.258, 21.585], [1.156, 5.01, 23.59], [5.821, 6.975, 18.534], [6.895, 1.303, 18.23], [1.155, 1.508, 23.596], [6.412, 8.511, 23.594], [6.729, 10.258, 21.777], [5.255, 3.26, 23.167], [3.139, 8.558, 19.873], [3.355, 3.967, 12.628], [6.73, 6.76, 21.782], [5.262, 10.258, 23.167], [1.478, 10.26, 21.781], [4.005, 10.256, 21.586], [10.452, 5.005, 19.369], [9.255, 6.761, 21.583], [7.742, 3.198, 18.152], [2.598, 8.51, 22.069], [2.591, 1.51, 22.07], [2.759, 1.583, 19.94], [2.812, 5.021, 19.91], [1.481, 6.761, 21.775], [0.198, 8.166, 19.197], [10.505, 3.258, 23.169], [6.557, 0.833, 16.308], [7.847, 8.51, 22.07], [1.162, 8.508, 23.592], [0.356, 1.257, 15.706], [8.129, 1.307, 19.907], [8.256, 8.74, 12.173], [1.396, 1.51, 18.427], [3.781, 3.387, 15.838], [1.701, 3.84, 14.687], [5.88, 9.884, 18.694], [6.715, 0.874, 11.595], [2.072, 1.056, 10.502], [8.725, 2.663, 15.274], [7.382, 3.859, 14.186], [8.326, 10.286, 17.768], [0.166, 1.598, 19.864], [5.868, 7.577, 11.34], [8.712, 0.301, 15.283], [0.473, 10.347, 18.061], [3.69, 9.284, 14.309], [3.715, 7.526, 15.688], [2.634, 2.847, 17.705], [4.795, 0.392, 12.63], [1.796, 10.415, 15.066], [8.189, 8.527, 19.905], [8.487, 6.396, 15.63]]}, "run_times": ["melt and quench of 2 cells with the learned potential PET-MAD, 64 runs (166 atoms): 3,004 to 6,030 s each on 4 vCPUs (AMD EPYC).", "r²SCAN relaxation, 127 runs (166 atoms): 113 to 1,209 s each on 16 vCPUs (AMD EPYC, Intel Xeon).", "HSE06 single point, 4 runs (166 atoms): 428 to 587 s each on 16 vCPUs (AMD EPYC)."]}